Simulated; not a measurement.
{"formula": "Zn2SiO4", "space_group": "Pnma", "property": "Bader charges", "method": {"name": "r²SCAN, with Bader's analysis of the density", "program": "our DFT code", "known_error": "In our tests on over 100 crystals, our DFT code's and VASP's mean charges of an element differed by 0.01 e in the median, and by about 0.3 e at most, in perchlorates, where our DFT code's match a calculation with all the electrons."}, "notes": ["A Bader charge is not an oxidation state: in a salt it's usually smaller, and in an alloy it also counts how the atoms share the space.", "Our own script averages the atoms' charges, and gives any maximum of the density on a bond between two like atoms of a non-metal or metalloid to those atoms.", "The remaining notes are on the crystal's structure and ground state.", "The measured crystal that matches it was made under high pressure, and may be only metastable at normal pressure.", "A real form can lie above another if it is made at high pressure or temperature. DFT can also misrank two forms, as r²SCAN puts rutile above anatase, and hcp Co above bcc.", "The gap in r²SCAN is typically 20 to 30% too narrow, by our tests."], "caution": "The crystal's structure or ground state is in some doubt; see the notes after the results.", "values": {"mean_charges_e": {"Zn": 1.36, "Si": 3.31, "O": -1.51}, "mean_basin_volumes_Å3": {"Zn": 10.6, "Si": 2.8, "O": 15.6}}, "structure": {"cell": {"a": 10.277, "b": 6.659, "c": 5.064}, "sites": [["Zn", "8d", 0.156, 0.0004, 0.1757], ["Si", "4c", 0.4079, 0.25, 0.1768], ["O", "4c", 0.0607, 0.25, 0.2384], ["O", "4c", 0.3877, 0.25, 0.8568], ["O", "8d", 0.1628, 0.5498, 0.7951]], "relaxed_in": "r²SCAN", "starting_structure": "a measured one from the Crystallography Open Database"}, "ground_state": {"method": "r²SCAN", "program": "our DFT code", "energy_above_hull_meV_per_atom": 14, "magnetic_order": "none"}, "notes_on_the_results": {"notes": ["The remaining notes are on the crystal's structure and ground state.", "The crystal lies 14 meV per atom above another structure of this formula, a measured one (COD 9007627) in space group R-3."]}, "run_times": {"this_property": ["Our DFT code, r²SCAN single point with Bader charges (28 atoms, 108 k-points): 19 s on 16 vCPUs (AMD EPYC)."]}}